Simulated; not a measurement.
{"formula": "Ba2CaSe3", "space_group": "Fddd", "property": "spin–orbit splittings at the band edges", "method": {"name": "r²SCAN with spin–orbit coupling", "program": "dft", "known_error": "In our tests on 11 semiconductors with no atom heavier than tellurium, r²SCAN's split-off energies were typically 5% under the measured ones (in Carrier and Wei, arXiv:cond-mat/0403409), while its gaps are usually too narrow, and its spin splittings have had only one test against measurement (Sakano et al., arXiv:1205.3005)."}, "notes": ["The bands, and so the gap, were made self-consistent with spin–orbit coupling, with no atom moved.", "The crystal has an inversion, which with time reversal keeps every level twofold, so no band's spins are split.", "Coordinates of k are in the reciprocal axes of the conventional cell.", "The remaining notes are on the crystal's structure and ground state.", "The gap in r²SCAN+rVV10 is typically 20 to 30% too narrow, by our tests."], "values": {"r²SCAN_gap_without_the_coupling_eV": 2.29, "r²SCAN_gap_with_the_coupling_eV": 2.17, "valence_top_at": "Γ", "conduction_bottom_at": "zone-boundary point k = (0, 1, 0)", "valence_spin_splitting_meV": 0, "valence_spin_splitting_coefficient_α_eV_Å": 0, "conduction_spin_splitting_meV": 0, "conduction_spin_splitting_coefficient_α_eV_Å": 0}, "structure": {"origin_choice": 2, "cell": {"a": 9.023, "b": 12.786, "c": 27.056}, "sites": [["Ba", "16g", 0.125, 0.125, 0.0428], ["Ba", "16g", 0.125, 0.125, 0.3737], ["Ca", "16g", 0.125, 0.125, 0.5413], ["Se", "16e", 0.3957, 0.125, 0.125], ["Se", "32h", 0.115, 0.3658, 0.7123]], "relaxed_in": "r²SCAN+rVV10", "starting_structure": "a calculated one from the Alexandria database"}, "ground_state": {"method": "r²SCAN+rVV10", "program": "dft", "energy_above_hull_meV_per_atom": 45, "magnetic_order": "none"}, "notes_on_the_results": {"notes": ["Without the coupling, the valence edge at Γ has three levels within 35 meV. With it, the second pair of levels there lies 20 meV lower than the first, and the third 374 meV lower. The closest fit to one threefold level has a split-off energy of 363 meV. That doesn't count as a value, since without the coupling another level lies 332 meV lower, and the coupling here may be strong enough to mingle the two.", "Without the coupling, the conduction edge isn't a threefold level that lies clear of the other bands, so it gets no split-off energy."]}, "run_times": {"this_property": ["r²SCAN single point (24 atoms, 15 k-points): 33 s on 4 vCPUs (Intel Xeon).", "r²SCAN single point (24 atoms, 48 k-points): 26 s on 16 vCPUs (Intel Xeon).", "r²SCAN single point with band energies (24 atoms, 15 k-points, bands at 33 k-points): 32 s on 16 vCPUs (Intel Xeon).", "r²SCAN single point with band energies (24 atoms, 15 k-points, bands at 8 k-points): 45 s on 4 vCPUs (Intel Xeon).", "r²SCAN+SOC single point with band energies (24 atoms, 15 k-points, with a search for the band edges over many further k-points): 47 s on 16 vCPUs (Intel Xeon).", "Together these used 33 vCPU-minutes."]}}